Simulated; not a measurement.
{"material": "amorphous Ta₀.₆Pr₀.₄O₂.₁ on 4H-SiC", "family": "amorphous insulators on GaN and silicon carbide", "design": {"channel": "4H-SiC", "host": "Ta", "guest": "Pr", "share": 0.4, "nitrogen": 0}, "what": "one cell of amorphous Ta₀.₆Pr₀.₄O₂.₁", "formula": "Pr12Ta18O63", "method": "Quenched from the melt with the learned potential PET-MAD, which also gave the vibrations, and relaxed with its cell in r²SCAN (our DFT code). The gap with vibrations is from one snapshot, so its difference from the gap at rest is noisy. A gap is at Γ. It passes over one filled level for every 20 anions, and up to as many empty ones that are spread over fewer than ten atoms. The optical permittivity is from r²SCAN in VASP.", "check_against_measurements": {"summary": "Barriers for holes were compared with 18 photoemission values from three groups, mostly of simple oxides on GaN. A change of insulator within one group's values was 0.63 eV off, against 1.03 eV for predicting no change, but among the metal oxides alone it was hardly better than predicting no change. Barriers for electrons failed the same check (1.6 eV off, no better than no change), and oxynitrides, the interface's own dipole and the other properties are unchecked.", "properties": {"barrier for holes": {"bar": "missed, with an error in a change of 0.63 eV, where 0.5 was allowed and predicting no change gives 1.03", "least_change_taken_as_resolved": "0.65 eV"}}, "failed": {"barrier for electrons": "an error in a change of 1.63 eV, against a bar of 0.50 and 1.60 for predicting no change"}}, "caveats": ["The learned potential treated Pr as La. DFT has Pr with its 4f shell in the core, so the edges leave out any 4f levels.", "The hybrid's gaps of these glasses can miss those of real films by about 2 eV either way. Silica's is 9.9 eV against a measured 8.9 (Afanas'ev and Stesmans, 2000), and MgO's barriers on GaN are 2.3 eV for holes and 0.1 for electrons, against a measured 1.2 and 2.8 (Supardan and colleagues, 2019)."], "caution": "Some of these results are doubtful; see the notes after them.", "quench_ps": 14.1, "partly_crystallised": false, "density_g_cm3": 7.215, "optical_permittivity_zz": 4.102, "gap_ev": {"r2scan": 4.297, "hse06": 5.364, "dielectric_dependent_pbe0": 6.073, "dielectric_dependent_pbe0_with_vibrations": 5.808}, "cations": {"Pr": {"anions_around": 7.75, "median_bond_angstrom": 2.469}, "Ta": {"anions_around": 5.667, "median_bond_angstrom": 1.949}}, "largest_force_left_ev_angstrom": 0.046, "structure_from_learned_potential": {"lattice_angstrom": [[11.227, 0.0, 0.0], [0.0, 11.227, 0.0], [0.0, 0.0, 11.227]], "sites_fractional": [["Pr", 0.2947, 0.9044, 0.4089], ["O", 0.4452, 0.8043, 0.5455], ["Ta", 0.1171, 0.0301, 0.1789], ["Pr", 0.8826, 0.8612, 0.9937], ["O", 0.0463, 0.4109, 0.0567], ["Pr", 0.4207, 0.0642, 0.9953], ["Ta", 0.066, 0.8896, 0.6703], ["Ta", 0.004, 0.5816, 0.7682], ["O", 0.2972, 0.7181, 0.324], ["Pr", 0.2686, 0.6317, 0.6043], ["O", 0.7767, 0.2601, 0.2433], ["O", 0.2859, 0.3673, 0.1312], ["Ta", 0.49, 0.7209, 0.8668], ["O", 0.5562, 0.4525, 0.8182], ["O", 0.0839, 0.7208, 0.692], ["O", 0.6194, 0.2204, 0.4588], ["O", 0.0425, 0.0144, 0.0245], ["Ta", 0.6272, 0.3081, 0.2049], ["O", 0.6272, 0.7383, 0.75], ["O", 0.4103, 0.2631, 0.9182], ["Ta", 0.1062, 0.074, 0.8663], ["O", 0.4723, 0.8868, 0.8645], ["Pr", 0.6321, 0.9776, 0.2091], ["O", 0.1069, 0.2762, 0.4924], ["O", 0.0742, 0.074, 0.6955], ["O", 0.0721, 0.2143, 0.192], ["O", 0.0458, 0.9016, 0.8361], ["O", 0.9014, 0.4461, 0.7854], ["Ta", 0.2455, 0.1998, 0.4493], ["Ta", 0.7477, 0.1051, 0.857], ["O", 0.3725, 0.2979, 0.4085], ["Pr", 0.8818, 0.8292, 0.3568], ["O", 0.9122, 0.1386, 0.8566], ["Ta", 0.1267, 0.6572, 0.3127], ["O", 0.2148, 0.8905, 0.1848], ["O", 0.5592, 0.4081, 0.3261], ["Ta", 0.5853, 0.8567, 0.4724], ["Ta", 0.5307, 0.2901, 0.8151], ["O", 0.1286, 0.2406, 0.8988], ["Ta", 0.3429, 0.7537, 0.1396], ["O", 0.3042, 0.1019, 0.5614], ["O", 0.0238, 0.5166, 0.2615], ["O", 0.4804, 0.2861, 0.6483], ["O", 0.2225, 0.8825, 0.6068], ["O", 0.9842, 0.9872, 0.2629], ["O", 0.4927, 0.9738, 0.3875], ["O", 0.0535, 0.6202, 0.928], ["O", 0.7606, 0.1618, 0.6777], ["O", 0.2407, 0.1247, 0.0775], ["O", 0.6928, 0.272, 0.8883], ["Ta", 0.7893, 0.5567, 0.5136], ["Pr", 0.7322, 0.4953, 0.9045], ["O", 0.122, 0.4939, 0.6987], ["O", 0.3957, 0.646, 0.7553], ["Ta", 0.0143, 0.5773, 0.0914], ["O", 0.8507, 0.5808, 0.0676], ["O", 0.5435, 0.1737, 0.1539], ["O", 0.6058, 0.66, 0.9752], ["O", 0.4181, 0.5014, 0.5049], ["O", 0.3511, 0.7221, 0.9791], ["O", 0.6304, 0.9743, 0.5982], ["O", 0.4485, 0.8875, 0.1378], ["Pr", 0.4274, 0.9863, 0.6909], ["O", 0.8034, 0.6044, 0.3576], ["O", 0.7296, 0.033, 0.0075], ["O", 0.8775, 0.6349, 0.6368], ["O", 0.7364, 0.9813, 0.3987], ["O", 0.2009, 0.6248, 0.1501], ["O", 0.6446, 0.425, 0.0935], ["O", 0.7774, 0.9339, 0.7996], ["O", 0.8896, 0.4262, 0.5119], ["O", 0.002, 0.7269, 0.1875], ["Pr", 0.3524, 0.488, 0.2862], ["Ta", 0.5184, 0.372, 0.5065], ["O", 0.1858, 0.5413, 0.4183], ["O", 0.6515, 0.4686, 0.555], ["O", 0.721, 0.7478, 0.5353], ["Ta", 0.7284, 0.1117, 0.5173], ["O", 0.0807, 0.7784, 0.4184], ["Ta", 0.7774, 0.7912, 0.7047], ["Pr", 0.6667, 0.6401, 0.1812], ["O", 0.615, 0.7811, 0.3265], ["Pr", 0.9544, 0.3266, 0.3329], ["O", 0.2655, 0.0339, 0.8459], ["O", 0.7717, 0.8298, 0.1603], ["O", 0.8769, 0.1759, 0.4796], ["O", 0.8546, 0.7117, 0.8348], ["Pr", 0.9574, 0.2685, 0.6673], ["O", 0.4549, 0.6353, 0.1811], ["O", 0.5613, 0.1064, 0.8156], ["O", 0.9132, 0.8808, 0.5991], ["Ta", 0.1625, 0.2864, 0.0652], ["O", 0.213, 0.0878, 0.33]]}, "structure_after_r2scan": {"lattice_angstrom": [[10.985, 0.0, 0.018], [0.0, 10.773, -0.066], [0.018, -0.066, 11.583]], "sites_fractional": [["Pr", 0.2851, 0.9014, 0.4045], ["O", 0.4361, 0.7986, 0.5254], ["Ta", 0.1184, 0.0372, 0.1783], ["Pr", 0.8551, 0.8766, 0.973], ["O", 0.0922, 0.4202, 0.0313], ["Pr", 0.4368, 0.0517, 0.9841], ["Ta", 0.0566, 0.9028, 0.6743], ["Ta", 0.0028, 0.5872, 0.7752], ["O", 0.2977, 0.7073, 0.3172], ["Pr", 0.2516, 0.6322, 0.5945], ["O", 0.7827, 0.245, 0.2531], ["O", 0.315, 0.3562, 0.1457], ["Ta", 0.4845, 0.7001, 0.8699], ["O", 0.5124, 0.4861, 0.8476], ["O", 0.0833, 0.7255, 0.7001], ["O", 0.6233, 0.2271, 0.4837], ["O", 0.0338, 0.9929, 0.0389], ["Ta", 0.6368, 0.3129, 0.211], ["O", 0.6241, 0.7035, 0.745], ["O", 0.3646, 0.2783, 0.9276], ["Ta", 0.1156, 0.059, 0.8909], ["O", 0.4934, 0.8719, 0.8729], ["Pr", 0.6295, 0.9865, 0.2135], ["O", 0.1237, 0.2678, 0.5046], ["O", 0.0764, 0.08, 0.7136], ["O", 0.0959, 0.2224, 0.1708], ["O", 0.0274, 0.9035, 0.8383], ["O", 0.8961, 0.4457, 0.7879], ["Ta", 0.2677, 0.1967, 0.4566], ["Ta", 0.722, 0.1103, 0.852], ["O", 0.3927, 0.3037, 0.4151], ["Pr", 0.8823, 0.8362, 0.3471], ["O", 0.8813, 0.1157, 0.8939], ["Ta", 0.1231, 0.6402, 0.3065], ["O", 0.2211, 0.8927, 0.192], ["O", 0.5784, 0.4198, 0.3322], ["Ta", 0.5825, 0.859, 0.4623], ["Ta", 0.4903, 0.3116, 0.8242], ["O", 0.117, 0.2327, 0.8897], ["Ta", 0.3479, 0.75, 0.14], ["O", 0.3285, 0.0846, 0.5553], ["O", 0.0262, 0.4915, 0.2419], ["O", 0.4613, 0.328, 0.6603], ["O", 0.2087, 0.8805, 0.5953], ["O", 0.9934, 0.0148, 0.2813], ["O", 0.4876, 0.972, 0.3733], ["O", 0.0564, 0.6305, 0.9268], ["O", 0.765, 0.1625, 0.69], ["O", 0.2336, 0.1037, 0.0432], ["O", 0.6585, 0.2885, 0.8785], ["Ta", 0.8051, 0.5583, 0.5061], ["Pr", 0.7265, 0.5015, 0.9035], ["O", 0.1173, 0.4859, 0.6979], ["O", 0.3752, 0.7025, 0.7415], ["Ta", 0.0223, 0.5751, 0.0843], ["O", 0.8558, 0.5729, 0.0556], ["O", 0.5396, 0.1823, 0.1605], ["O", 0.6206, 0.6745, 0.9786], ["O", 0.4246, 0.5234, 0.5026], ["O", 0.353, 0.7037, 0.9836], ["O", 0.6215, 0.9673, 0.5977], ["O", 0.4548, 0.8895, 0.1278], ["Pr", 0.4101, 0.938, 0.6965], ["O", 0.8199, 0.6118, 0.3552], ["O", 0.6692, 0.035, 0.9944], ["O", 0.8814, 0.6364, 0.6351], ["O", 0.7324, 0.9868, 0.405], ["O", 0.2028, 0.6227, 0.1477], ["O", 0.6614, 0.426, 0.0969], ["O", 0.7461, 0.9308, 0.7941], ["O", 0.9105, 0.4246, 0.5024], ["O", 0.0005, 0.7182, 0.1931], ["Pr", 0.3685, 0.4902, 0.2942], ["Ta", 0.5231, 0.3859, 0.5164], ["O", 0.184, 0.5197, 0.4088], ["O", 0.6655, 0.4739, 0.5602], ["O", 0.7183, 0.7441, 0.5326], ["Ta", 0.7337, 0.1111, 0.5329], ["O", 0.0784, 0.7642, 0.4145], ["Ta", 0.7637, 0.7835, 0.6986], ["Pr", 0.6834, 0.6429, 0.1766], ["O", 0.6324, 0.7815, 0.3237], ["Pr", 0.9732, 0.2963, 0.3379], ["O", 0.2682, 0.9993, 0.8457], ["O", 0.7829, 0.8465, 0.1585], ["O", 0.8873, 0.1712, 0.4957], ["O", 0.8505, 0.7087, 0.8284], ["Pr", 0.9842, 0.2802, 0.6701], ["O", 0.468, 0.636, 0.1813], ["O", 0.5213, 0.1242, 0.8044], ["O", 0.9052, 0.8935, 0.603], ["Ta", 0.2037, 0.2908, 0.0458], ["O", 0.2261, 0.1002, 0.3285]]}, "notes_on_the_results": {"known_limit": "Against 12 measured cases on GaN and SiC, ten of this method's conduction edges were within about 0.8 eV, as often high as low. MgO's was about 3 eV too low, and that of an oxide of Al and Ti 1.5 eV too high. So a change in the barrier for electrons between insulators was no better than predicting none. Where our DFT code holds a lanthanide's 4f shell in the core, it uses pslibrary's PAW files with an added f projector. That projector was set by agreement with VASP, so a repeat in VASP isn't wholly independent. "}, "run_times": ["r²SCAN and HSE06 on the channel's crystal in our DFT code (8 atoms): 8 s on 16 vCPUs (Intel Xeon).", "melt, quench and vibrations of the glass with PET-MAD, 6 runs (93 atoms): 1,239 to 1,942 s each on 4 vCPUs (AMD EPYC).", "r²SCAN relaxation of the glass in our DFT code, 6 runs (93 atoms): 182 to 461 s each on 16 vCPUs (AMD EPYC).", "levels of the glass in our DFT code, once with HSE06 and twice with dielectric-dependent PBE0, 6 runs (93 atoms): 188 to 237 s each on 16 vCPUs (AMD EPYC).", "melt and quench of the insulator on the channel with PET-MAD, 10 runs (273 atoms): 677 to 1,231 s each on 16 vCPUs (AMD EPYC, Intel Xeon).", "r²SCAN relaxation of the stack in our DFT code, 10 runs (369 atoms): 244 to 785 s each on 16 vCPUs (AMD EPYC, Intel Xeon)."]}